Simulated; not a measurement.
{"formula": "TlIn2CrBr6", "space_group": "P2_1/c", "property": "relaxed structure and formation energy", "method": {"name": "r²SCAN+U+rVV10 (U = 1 eV on Cr)", "program": "our DFT code", "known_error": "On oxides and halides with a U in our tests, it missed measured formation enthalpies by 0.03 eV per atom and volumes by 2% on average. Its competing phases and elements may have used any of our builds. Put on one zero, their energies agreed within 0.13 meV per atom in nine of ten, but about one magnetic run in fifty ended in another state."}, "notes": ["A learned potential took the relaxation's first steps, and DFT finished it. No distortion of lower symmetry was looked for, except any that an order of spins or orbitals brings, so the crystal may be unstable against one.", "The values with spin–orbit coupling rest on a further run, with no atom moved and the spins started along c. All the others leave it out. In our tests on six compounds, our DFT code and VASP differed by 0.01 eV per atom on average in the coupling's effect on the formation energy.", "The hull is built from a list of measured and predicted phases of these elements, in the same method. Most of those were relaxed by a learned potential and then loosely by DFT, which in a few left the potential's cell as it was.", "The energies of the metals with a U, and of O₂, F₂ and Cl₂, each have a shift that is fitted to measured formation enthalpies.", "A label such as Br1 counts that element's sites, in the structure's order.", "The formation energy is relative to hcp Tl, fcc In, Cr's fitted energy and solid Br₂.", "Our list of phases has no other structure of this formula, so none was compared.", "In our tests on five chlorides and bromides, the gap in r²SCAN with a U was up to 1.5 eV too narrow.", "r²SCAN+U+rVV10 can choose the wrong magnetic order, or give one to a crystal that really has none."], "structure": {"cell": {"a": 6.901, "b": 8.598, "c": 11.736, "beta": 118.09}, "sites": [["Tl", "2a", 0, 0, 0], ["In", "4e", 0.1883, 0.081, 0.7463], ["Cr", "2d", 0.5, 0, 0.5], ["Br", "4e", 0.1636, 0.1468, 0.4731], ["Br", "4e", 0.28, 0.7484, 0.9167], ["Br", "4e", 0.4189, 0.0787, 0.275]], "relaxed_in": "r²SCAN+U+rVV10 (U = 1 eV on Cr)", "before_relaxation": {"source": "a calculated one from the Alexandria database", "space_group": "P2_1/c", "cell": {"a": 7.235, "b": 8.518, "c": 12.55, "beta": 120.37}, "sites": [["Tl", "2a", 0, 0, 0], ["In", "4e", 0.1969, 0.0743, 0.7358], ["Cr", "2d", 0.5, 0, 0.5], ["Br", "4e", 0.1769, 0.1525, 0.4718], ["Br", "4e", 0.2757, 0.7496, 0.9224], ["Br", "4e", 0.4051, 0.0687, 0.2818]]}}, "values": {"formation_energy_eV_per_atom": -0.856, "energy_above_hull_meV_per_atom": 59, "band_gap_eV": 1.01, "gap_is_direct": false, "least_direct_gap_eV": 1.09, "density_g_per_cm3": 5.22, "volume_Å3_per_atom": 30.71, "magnetic_order": "ferromagnetic", "kind_of_order_is_decided_in_this_method": true, "net_moment_μB_per_formula_unit": 3.0, "formation_energy_with_spin_orbit_eV_per_atom": -0.834, "band_gap_with_spin_orbit_eV": 0.99, "dimensions_of_bonding": 3, "is_polar": false, "nearest_neighbours_Å": {"Cr–Br": 2.52, "In–Br": 3.15, "Tl–Br": 3.23}, "neighbours": {"Tl": "6 Br (2 at 3.23, 2 at 3.31 and 2 at 3.34 Å) [TlBr₆ octahedron, angles 73 to 107°]", "In": "7 Br at 3.15 to 3.61 Å [2 more Br at 4.19 to 4.30 Å]", "Cr": "6 Br (2 at 2.52 and 4 at 2.53 Å) [CrBr₆ octahedron]", "Br1": "1 Cr at 2.53 Å, 3 In (1 at 3.18, 1 at 3.24 and 1 at 3.61 Å) and 1 Tl at 3.31 Å", "Br2": "1 Cr at 2.53 Å, 2 In at 3.22 and 3.37 Å and 1 Tl at 3.34 Å", "Br3": "1 Cr at 2.52 Å, 2 In at 3.15 and 3.27 Å and 1 Tl at 3.23 Å"}, "shortest_distances_of_other_pairs_Å": {"Tl–In": 3.83}, "lowest_mixture_of_other_formulas": [{"formula": "TlInBr3", "space_group": "P-3", "share_of_atoms": 0.5, "formation_energy_eV_per_atom": -0.956, "structure_is_by_analogy": true}, {"formula": "CrBr2", "space_group": "C2/m", "share_of_atoms": 0.3, "formation_energy_eV_per_atom": -0.964, "structure_is_from": "the Materials Project"}, {"formula": "InBr", "space_group": "Cmcm", "share_of_atoms": 0.2, "formation_energy_eV_per_atom": -0.741, "structure_is_from": "the Materials Project"}], "energy_above_that_mixture_meV_per_atom": 59}, "notes_on_the_results": {"notes": ["Through its 6 Br, Tl shares faces with 2 In, edges with 2 In, and corners with 4 In and 6 Cr. Through its 7 Br, In shares a face with 1 Tl, edges with 1 Tl, 3 In and 3 Cr, and corners with 2 Tl, 4 In and 1 Cr. Through its 6 Br, Cr shares edges with 6 In, and corners with 6 Tl and 2 In.", "Occupations of the d shells' natural orbitals, out of 1 for each spin, with U = 1 eV on Cr: Cr, majority 0.99 × 3, 0.46, 0.41 and minority 0.25, 0.24, 0.08, 0.07 × 2.", "The band gap is indirect, from a point near k = (0.15, 0.26, 0.04) to the zone-boundary point k = (0.5, 0, 0). Both edges of the gap belong to the majority spin. The least direct gap within one spin lies at the zone-boundary point k = (0.5, 0, 0). Here k is in the reciprocal axes of the conventional cell."]}, "run_times": {"relaxation_and_ground_state": ["The learned potential PET-OMat, first guess at the structure, which DFT may not use (20 atoms): 9 s on 4 vCPUs (AMD EPYC).", "Our DFT code, r²SCAN+U+rVV10 single point, 18 runs (spin-polarised): from 6 s (20 atoms, 18 k-points, light settings) to 60 s (40 atoms, 18 k-points, light settings) on 16 vCPUs, summing to 6.0 min.", "Our DFT code, r²SCAN+U+rVV10 single point, 2 runs (20 atoms, 12 k-points, light settings): 22 s and 24 s (spin-polarised) on 4 vCPUs (Intel Xeon).", "Our DFT code, r²SCAN+U+rVV10 relaxation, 6 runs (spin-polarised): from 30 s (20 atoms, 16 k-points, 2 steps) to 2.4 min (80 atoms, 24 k-points, 2 steps) on 16 vCPUs (Intel Xeon), summing to 5.9 min.", "Our DFT code, r²SCAN+U+rVV10 single point with band energies, 4 runs (20 atoms, spin-polarised): from 15 s (12 k-points, bands at 17 k-points) to 54 s (96 k-points, bands at 69 k-points) on 16 vCPUs, summing to 2.0 min.", "Our DFT code, r²SCAN+U+rVV10+SOC single point with band energies (20 atoms, 12 k-points, bands at 17 k-points): 45 s on 16 vCPUs (Intel Xeon).", "Together these used 4.0 vCPU-hours."]}}